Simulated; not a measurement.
{"formula": "ScAu5", "space_group": "C2/m", "property": "Bader charges", "method": {"name": "r²SCAN, with Bader's analysis of the density", "program": "our DFT code", "known_error": "In our tests on over 100 crystals, our DFT code's and VASP's mean charges of an element differed by 0.01 e in the median, and by about 0.3 e at most, in perchlorates, where our DFT code's match a calculation with all the electrons."}, "notes": ["Sites are numbered by element in the order of the structure's list, and are given only where an element's atoms differ by 0.05 e or more.", "A Bader charge is not an oxidation state: in a salt it's usually smaller, and in an alloy it also counts how the atoms share the space.", "Our own script averages the atoms' charges, and gives any maximum of the density on a bond between two like atoms of a non-metal or metalloid to those atoms.", "Electrons between the atoms, as in an electride, count as an atom's unless the density has a maximum there.", "The values leave out spin–orbit coupling."], "structure": {"cell": {"a": 9.285, "b": 4.053, "c": 5.957, "beta": 106.91}, "sites": [["Sc", "2a", 0, 0, 0], ["Au", "2c", 0, 0, 0.5], ["Au", "4i", 0.3322, 0, 0.1646], ["Au", "4i", 0.3402, 0, 0.6717]], "relaxed_in": "r²SCAN", "starting_structure": "a calculated one from the Alexandria database"}, "values": {"mean_charges_e": {"Sc": 1.74, "Au": -0.35}, "charges_of_unlike_sites_e": {"Au1": -0.27, "Au2": -0.42, "Au3": -0.32}, "mean_basin_volumes_Å3": {"Sc": 10.1, "Au": 19.4}}, "ground_state": {"method": "r²SCAN", "program": "our DFT code", "energy_above_hull_meV_per_atom": 63, "magnetic_order": "none"}, "run_times": {"this_property": ["Our DFT code, r²SCAN single point with Bader charges (6 atoms, 972 k-points): 41 s on 4 vCPUs (AMD EPYC)."]}}